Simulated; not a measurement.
{"material": "amorphous SiO₂/largely crystalline HfO₂ with an oxide layer of 75% Ti and 25% Eu", "family": "dipole layers between amorphous silica and largely crystalline hafnia", "design": {"dopant": "Eu", "codopant": "Ti", "share": 75}, "added_cations_1e14_per_cm2": {"Eu": 1.81, "Ti": 5.44}, "method": "Learned potentials made this structure. NEP89 quenched the two films, and PET-MAD relaxed them, and then, with every mass set to 25 u, melted the middle of the stack at 5000 K, held it at 3200 K for 4.5 ps, cooled it to 1400 K in 9 ps and then to 100 K, and relaxed it. r²SCAN in VASP at 420 eV (PAW, Γ point, dipole correction) then relaxed it for up to 12 steps, towards 0.12 eV/Å. Atoms tagged 0 stayed where the potentials put them, and those tagged 2 moved as one body. A threshold shift is the vacuum step of a blank, which is the same stack with a layer of HfO₂, less this stack's. The learned potential is poor for open 4f shells, so it melted Y in place of Eu, and only the DFT relaxation tells the two apart. There Eu is trivalent, with its 4f electrons held in the core, so their levels are left out of the gap. Our DFT code has no PAW file of Eu, Gd or Yb with 4f in the core, so VASP calculated these cells. The undoped ones are our DFT code's.", "check_against_measurements": "This method missed its check: for six elements, differences between mean shifts were 0.32 V off, where 0.25 was allowed and predicting no change gives 0.44. That supports a large change's direction, and not its size. The other quantities are unchecked. No measured shift was compared for Eu. Measured with Ti alone, in other stacks: about +0.25 V for 1 nm of its oxide (Maeng et al., Applied Physics Letters 96, 082905, 2010).", "limits": "There is no silicon channel, gate metal or fixed charge, and the layer was put at the interface by hand. The potentials have no explicit long-range electrostatics. PET-MAD's energies favour large dipoles more than r²SCAN's do, so it probably exaggerates differences between layers. The slab's free faces can set its gap. The melt's height is fixed by an assumed volume for each oxide, which the added thickness mostly repeats.", "note": "This is one small glass. Its step scatters from glass to glass by 0.6 to 1.2 V, depending on the layer, so only the mean of many is a prediction. A state's shares are of its weight inside VASP's PAW spheres, and another division would give other shares.", "zero_of_the_shifts": "The blank only adds HfO₂ to HfO₂, which should shift nothing, yet its vacuum step lies 0.26 ± 0.05 V from that of the stack with no layer, for an unknown cause. So the zero of these shifts is unsure by about that much, and those from the blank were mostly more negative than the measured ones. This layer's mean shift is negative from the blank and positive from the stack with no layer, so the calculation doesn't show which way it moves a threshold.", "threshold_shift_of_all_cells_V": {"mean": -0.197, "standard_error": 0.057, "cells": 125, "mean_from_the_stack_with_no_layer": 0.061}, "r2SCAN": {"vacuum_step_hafnia_less_silica_eV": -1.713, "slab_gap_eV": 3.313, "highest_filled_state_shares": {"Si": 0.0, "O": 0.9, "Hf": 0.04, "Ti": 0.02, "Eu": 0.05}, "lowest_empty_state_shares": {"Si": 0.0, "O": 0.08, "Hf": 0.05, "Ti": 0.87, "Eu": 0.0}, "threshold_shift_V": -0.119, "largest_force_left_eV_per_angstrom": 0.292, "dopants": {"Eu": {"effective_coordination_number": 5.37, "oxygen_bond_angstrom": 2.306, "share_of_its_oxygens_on_Si": 0.08, "share_of_its_oxygens_on_Hf": 0.77}, "Ti": {"effective_coordination_number": 4.01, "oxygen_bond_angstrom": 1.836, "share_of_its_oxygens_on_Si": 0.38, "share_of_its_oxygens_on_Hf": 0.43}}, "Si_O_Si_bridges": 43, "oxygens_on_one_Si": 10, "O_O_bonds": 0}, "structure_from_the_learned_potentials": {"cell_angstrom": [10.5, 10.5, 29.0], "elements": "Si O O O O Si O Si O O O O O O O O Si O O O O Si Si O Si Si Si Si O O O O O O O O O Si O O O Si Si O O O Si O Si Si Si Si O O Si O O O O O O O Si Si O O Si Si O Si O O Hf O O O Hf O O Hf O Hf Hf Hf O O O Hf Hf Hf O O O O O O O O O O O Hf O Hf Hf O O O Hf Hf O Hf O Hf O O O O O Hf Hf O O O O O Hf O O O O Hf Hf O Hf O O O O O O O Hf Hf O Ti O Ti Ti O O O O O O Ti O O Eu Ti Eu O O O O Ti O", "tags": "11111001100110100000000001110111011111111100100110011011011010110000000121211111112121121212121212212222112111111121222221222111221221112222122211111111111111111111111", "positions_angstrom": [[3.093, 10.051, 13.913], [5.473, 3.289, 10.447], [4.261, 6.346, 14.318], [2.655, 6.706, 11.874], [4.164, 10.446, 10.387], [8.188, 0.898, 6.758], [1.486, 5.811, 5.109], [2.808, 0.458, 11.056], [0.391, 7.855, 11.102], [5.612, 6.841, 7.106], [10.018, 4.666, 8.368], [8.044, 3.046, 9.839], [7.233, 0.229, 13.496], [2.063, 1.444, 7.729], [8.976, 9.256, 10.067], [3.98, 1.221, 5.781], [5.26, 0.381, 6.351], [0.76, 6.857, 7.425], [5.217, 0.581, 7.952], [10.128, 4.132, 5.862], [8.543, 2.496, 7.085], [6.962, 6.324, 7.904], [1.515, 7.2, 6.018], [6.756, 0.891, 5.946], [4.861, 9.972, 9.06], [1.219, 6.469, 11.206], [9.325, 2.221, 10.461], [5.755, 0.773, 13.797], [9.312, 0.175, 5.784], [3.11, 2.047, 11.282], [7.359, 4.763, 11.671], [0.285, 5.567, 12.172], [3.102, 7.544, 6.232], [9.256, 9.304, 12.656], [4.725, 10.006, 13.877], [2.516, 10.091, 12.391], [6.284, 9.409, 9.648], [8.766, 0.33, 12.964], [1.636, 0.115, 10.006], [10.226, 1.583, 9.245], [6.618, 5.356, 9.205], [4.506, 2.826, 11.684], [1.259, 4.335, 5.823], [4.125, 8.691, 8.367], [1.45, 5.785, 9.738], [7.865, 5.227, 7.039], [2.407, 1.551, 6.099], [0.773, 9.574, 19.97], [7.218, 6.31, 12.169], [0.943, 5.465, 8.246], [9.067, 4.085, 7.118], [7.751, 9.17, 9.038], [6.668, 8.239, 16.059], [0.387, 9.993, 7.648], [9.386, 8.373, 11.339], [5.627, 1.545, 15.222], [1.448, 0.438, 5.403], [8.779, 1.148, 11.558], [4.111, 4.144, 12.513], [7.754, 7.709, 8.337], [10.244, 3.213, 11.34], [8.077, 10.421, 8.103], [6.873, 4.114, 10.252], [0.002, 4.07, 12.678], [0.643, 8.482, 5.466], [5.111, 9.277, 6.027], [0.287, 9.986, 6.025], [4.492, 8.036, 6.91], [2.027, 2.975, 5.365], [0.948, 0.635, 8.65], [1.867, 4.512, 7.326], [8.305, 7.175, 11.361], [8.444, 9.755, 22.352], [6.506, 4.119, 14.82], [4.563, 9.748, 23.838], [6.119, 2.767, 19.953], [4.828, 1.099, 19.671], [6.505, 0.532, 18.517], [8.306, 5.867, 16.262], [7.155, 6.391, 18.23], [5.999, 8.314, 18.496], [4.587, 7.851, 19.781], [0.609, 0.994, 23.449], [2.119, 9.97, 18.52], [7.329, 1.006, 22.069], [0.735, 4.399, 18.433], [8.969, 2.702, 20.163], [5.861, 1.001, 23.463], [1.039, 8.153, 16.04], [3.201, 6.239, 22.358], [3.736, 9.785, 20.188], [1.754, 9.741, 23.877], [0.665, 7.849, 18.034], [4.563, 6.243, 23.84], [5.882, 6.115, 19.844], [1.756, 6.238, 23.877], [3.582, 0.86, 18.102], [7.009, 6.255, 23.891], [1.758, 2.74, 23.876], [2.16, 6.535, 16.457], [4.613, 4.499, 21.875], [0.612, 7.992, 23.454], [4.61, 0.996, 21.877], [0.61, 4.491, 23.453], [10.02, 0.794, 19.858], [0.892, 10.129, 16.793], [4.566, 2.751, 23.832], [5.735, 3.11, 17.551], [9.799, 1.013, 16.154], [1.955, 6.159, 18.524], [3.325, 6.271, 20.224], [7.545, 2.496, 18.414], [0.887, 2.416, 16.145], [9.743, 4.69, 19.748], [9.856, 1.006, 21.865], [3.534, 2.715, 20.147], [9.861, 8.0, 21.87], [4.614, 7.991, 21.88], [9.814, 9.755, 23.823], [5.86, 4.501, 23.465], [8.447, 6.255, 22.358], [2.606, 8.846, 14.876], [7.332, 8.003, 22.072], [7.009, 2.752, 23.885], [7.006, 9.752, 23.882], [8.719, 9.73, 20.242], [4.805, 4.4, 19.72], [8.574, 6.378, 20.16], [2.083, 0.991, 22.061], [9.815, 6.249, 23.831], [8.441, 2.758, 16.321], [8.445, 2.756, 22.354], [3.199, 9.742, 22.36], [0.561, 6.321, 20.029], [9.887, 8.018, 19.689], [9.321, 4.084, 13.808], [9.858, 4.503, 21.869], [2.087, 7.99, 22.068], [7.331, 4.508, 22.074], [2.083, 4.491, 22.063], [8.075, 4.505, 18.526], [9.817, 2.751, 23.825], [5.862, 7.998, 23.467], [3.199, 2.743, 22.355], [9.102, 1.15, 18.131], [7.305, 9.467, 17.55], [2.634, 0.987, 14.5], [8.229, 4.238, 15.248], [8.126, 7.402, 15.238], [5.679, 6.705, 11.907], [3.42, 3.373, 15.798], [9.867, 7.87, 15.102], [8.487, 8.084, 18.087], [9.694, 0.938, 14.147], [3.415, 4.684, 18.314], [5.283, 3.217, 15.841], [3.259, 8.099, 18.232], [1.221, 1.32, 19.019], [4.416, 7.278, 16.18], [2.06, 2.642, 14.797], [2.322, 2.846, 17.943], [7.6, 6.54, 13.745], [8.308, 10.15, 16.24], [5.327, 1.789, 12.618], [1.333, 3.514, 13.415], [4.152, 5.982, 12.642], [5.628, 5.842, 17.152]]}, "structure_after_r2SCAN": {"cell_angstrom": [10.5, 10.5, 29.0], "elements": "Si O O O O Si O Si O O O O O O O O Si O O O O Si Si O Si Si Si Si O O O O O O O O O Si O O O Si Si O O O Si O Si Si Si Si O O Si O O O O O O O Si Si O O Si Si O Si O O Hf O O O Hf O O Hf O Hf Hf Hf O O O Hf Hf Hf O O O O O O O O O O O Hf O Hf Hf O O O Hf Hf O Hf O Hf O O O O O Hf Hf O O O O O Hf O O O O Hf Hf O Hf O O O O O O O Hf Hf O Ti O Ti Ti O O O O O O Ti O O Eu Ti Eu O O O O Ti O", "tags": "11111001100110100000000001110111011111111100100110011011011010110000000121211111112121121212121212212222112111111121222221222111221221112222122211111111111111111111111", "positions_angstrom": [[3.116, 10.06, 13.873], [5.496, 3.318, 10.439], [4.27, 6.302, 14.35], [2.771, 6.72, 11.811], [4.154, 10.433, 10.386], [8.188, 0.898, 6.758], [1.486, 5.811, 5.109], [2.807, 0.473, 11.045], [0.479, 7.872, 11.01], [5.612, 6.841, 7.106], [10.018, 4.666, 8.368], [8.047, 3.058, 9.791], [7.285, 0.068, 13.331], [2.063, 1.444, 7.729], [8.982, 9.252, 10.061], [3.98, 1.221, 5.781], [5.26, 0.381, 6.351], [0.76, 6.857, 7.425], [5.217, 0.581, 7.952], [10.128, 4.132, 5.862], [8.543, 2.496, 7.085], [6.962, 6.324, 7.904], [1.515, 7.2, 6.018], [6.756, 0.891, 5.946], [4.861, 9.972, 9.06], [1.314, 6.496, 11.167], [9.347, 2.273, 10.416], [5.817, 0.635, 13.649], [9.312, 0.175, 5.784], [3.144, 2.061, 11.26], [7.433, 4.78, 11.632], [0.395, 5.64, 12.19], [3.102, 7.544, 6.232], [9.491, 9.382, 12.601], [4.738, 9.911, 13.727], [2.477, 10.127, 12.383], [6.287, 9.413, 9.653], [8.838, 0.342, 12.905], [1.626, 0.135, 10.01], [10.242, 1.616, 9.215], [6.617, 5.375, 9.206], [4.551, 2.813, 11.665], [1.259, 4.335, 5.823], [4.125, 8.691, 8.367], [1.498, 5.763, 9.724], [7.865, 5.227, 7.039], [2.407, 1.551, 6.099], [0.688, 9.842, 19.841], [7.306, 6.3, 12.196], [0.943, 5.465, 8.246], [9.067, 4.085, 7.118], [7.752, 9.171, 9.038], [6.623, 8.354, 16.035], [0.387, 9.993, 7.648], [9.49, 8.402, 11.315], [5.727, 1.377, 15.092], [1.448, 0.438, 5.403], [8.842, 1.205, 11.532], [4.184, 4.109, 12.555], [7.754, 7.709, 8.337], [10.231, 3.326, 11.263], [8.077, 10.421, 8.103], [6.897, 4.131, 10.231], [0.04, 4.134, 12.618], [0.643, 8.482, 5.466], [5.111, 9.277, 6.027], [0.287, 9.986, 6.025], [4.492, 8.036, 6.91], [2.027, 2.975, 5.365], [0.948, 0.635, 8.65], [1.867, 4.512, 7.326], [8.4, 7.215, 11.457], [8.398, 10.097, 22.321], [6.48, 4.098, 14.55], [4.517, 10.09, 23.807], [5.98, 3.213, 19.671], [4.776, 1.497, 19.66], [6.48, 0.845, 18.572], [8.186, 6.001, 16.285], [7.096, 6.682, 18.36], [5.78, 8.621, 18.406], [4.445, 8.202, 19.759], [0.563, 1.336, 23.418], [2.109, 10.351, 18.513], [7.283, 1.348, 22.038], [0.613, 4.704, 18.424], [8.908, 3.014, 20.159], [5.815, 1.343, 23.432], [0.944, 8.376, 16.07], [3.155, 6.581, 22.327], [3.66, 10.138, 20.16], [1.708, 10.083, 23.845], [0.373, 7.933, 17.959], [4.517, 6.585, 23.809], [5.815, 6.533, 19.974], [1.71, 6.58, 23.846], [3.583, 1.206, 18.077], [6.963, 6.597, 23.859], [1.712, 3.082, 23.845], [2.052, 6.755, 16.475], [4.567, 4.84, 21.844], [0.566, 8.334, 23.422], [4.564, 1.338, 21.846], [0.564, 4.833, 23.421], [9.963, 1.114, 19.828], [0.856, 10.334, 16.813], [4.52, 3.092, 23.8], [5.872, 3.212, 17.151], [9.721, 1.27, 16.116], [1.796, 6.46, 18.545], [3.248, 6.588, 20.198], [7.511, 2.818, 18.269], [0.87, 2.56, 16.042], [9.661, 4.982, 19.739], [9.81, 1.348, 21.834], [3.493, 3.088, 20.144], [9.815, 8.342, 21.838], [4.568, 8.333, 21.849], [9.768, 10.097, 23.792], [5.814, 4.843, 23.434], [8.401, 6.596, 22.327], [2.576, 8.922, 14.883], [7.286, 8.345, 22.041], [6.963, 3.094, 23.854], [6.96, 10.094, 23.851], [8.681, 10.063, 20.236], [4.691, 4.858, 19.663], [8.489, 6.688, 20.14], [2.037, 1.333, 22.03], [9.769, 6.591, 23.8], [8.479, 3.019, 16.213], [8.399, 3.097, 22.323], [3.153, 10.084, 22.328], [0.468, 6.624, 20.077], [9.799, 8.325, 19.671], [9.377, 4.163, 13.756], [9.812, 4.845, 21.838], [2.041, 8.332, 22.037], [7.285, 4.85, 22.043], [2.037, 4.833, 22.032], [8.013, 4.803, 18.536], [9.771, 3.093, 23.794], [5.816, 8.34, 23.436], [3.153, 3.085, 22.323], [9.118, 1.529, 18.093], [7.138, 9.746, 17.546], [2.772, 1.02, 14.484], [8.156, 4.456, 15.078], [8.049, 7.492, 15.25], [5.766, 6.727, 11.98], [3.427, 3.45, 15.667], [9.746, 8.12, 15.169], [8.312, 8.408, 18.16], [9.642, 1.02, 14.141], [3.281, 5.04, 18.275], [5.289, 3.096, 15.519], [3.028, 8.406, 18.268], [1.208, 1.629, 19.061], [4.305, 7.342, 16.219], [2.082, 2.66, 14.699], [2.248, 3.168, 17.838], [7.686, 6.404, 13.794], [8.163, 10.496, 16.301], [5.389, 1.73, 12.533], [1.364, 3.486, 13.287], [4.222, 5.968, 12.65], [5.506, 5.986, 17.475]]}, "run_times": ["melt and quench of 2 cells with the learned potential PET-MAD, 64 runs (167 atoms): 2,162 to 5,588 s each on 4 vCPUs (AMD EPYC, Intel Xeon).", "r²SCAN relaxation in VASP, 128 runs (167 atoms): 905 to 18,581 s each on 16 vCPUs (AMD EPYC, Intel Xeon).", "HSE06 single point in VASP, 4 runs (167 atoms): 1,545 to 2,309 s each on 16 vCPUs (AMD EPYC)."]}